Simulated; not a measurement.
{"formula": "Ba3Pt2Cu", "space_group": "Pnma", "property": "orbital make-up of the electronic states", "method": {"name": "r²SCAN, with Löwdin's projections of the states", "program": "our DFT code", "known_error": "In our tests on 61 crystals, our DFT code and VASP agreed within 0.05 eV on a centre and 1 point on a share nine times in ten, but another choice of orbitals often changes a share by 10 to 60% of itself, and typically moves a centre by 0.1 eV, or by 0.3 for an early metal's d and 0.7 for a metal's p."}, "notes": ["Our DFT code projects the states on free atoms' orbitals, made orthogonal by Löwdin's method, and our own script averages over energy, so counts and shares are approximate.", "A shell's centre is the mean energy of the middle 80% of its filled states, over all its element's atoms, and its marks are the means around their 10% and 90% points. Its count includes its share of the bonds, so a formally empty shell has one too.", "Energies are from the Fermi level, and states are counted down to −12 eV, or −17 for Ba 5p. A shell may have gaps between its marks, so its centre is a mean and needn't be a level. Weight in a distant band can pull a mark far out, and the centre too.", "Densities of states are of both spins, and are converged to about 5%, except beside narrow peaks and in dips. Those at the Fermi level are averaged over about 0.1 eV, so beside a steep edge they take in its tail.", "The rest of the states lies in shells that aren't named, such as most elements' outer s, or in no orbital, as between the atoms. Most metals' empty p shells aren't projected on, so their neighbours' counts and shares take in part of that weight.", "The empty d shell of Ba is projected on for the shares, and not for the counts.", "The d shell of Ba is wide enough to take in part of the neighbours' states, so its weight at the Fermi level can be too high.", "These states are calculated without spin–orbit coupling, which would split Ba 5p and Pt 5d."], "structure": {"cell": {"a": 12.455, "b": 4.548, "c": 12.809}, "sites": [["Ba", "4c", 0.0593, 0.25, 0.1213], ["Ba", "4c", 0.2007, 0.25, 0.8042], ["Ba", "4c", 0.3803, 0.25, 0.0545], ["Pt", "4c", 0.3047, 0.25, 0.4762], ["Pt", "4c", 0.4631, 0.25, 0.82], ["Cu", "4c", 0.1262, 0.25, 0.3654]], "relaxed_in": "r²SCAN", "starting_structure": "a calculated one from the Alexandria database"}, "values": {"filled_shells": {"Ba 5p": {"electrons_per_atom": 6.0, "centre_eV": -13.99, "lower_mark_eV": -14.4, "upper_mark_eV": -13.7}, "Pt 5d": {"electrons_per_atom": 9.5, "centre_eV": -2.77, "lower_mark_eV": -3.5, "upper_mark_eV": -1.9}, "Cu 3d": {"electrons_per_atom": 9.8, "centre_eV": -2.75, "lower_mark_eV": -3.7, "upper_mark_eV": -1.8}}, "states_at_the_fermi_level_per_eV_per_atom": 0.58, "mean_states_per_eV_per_atom_in_ranges_from_the_fermi_level": {"−1.5 to 0 eV": 0.37, "−0.3 to 0 eV": 0.52, "0 to 0.3 eV": 0.55, "0 to 1.5 eV": 0.82}, "shares_at_the_fermi_level_percent": {"Ba 5d": 56, "Pt 5d": 8, "Cu 3d": 2, "the rest": 34}, "states_at_the_fermi_level_per_eV_per_atom_of_its_element": {"Ba 5d": 0.65, "Pt 5d": 0.14, "Cu 3d": 0.084}}, "ground_state": {"method": "r²SCAN", "program": "our DFT code", "energy_above_hull_meV_per_atom": 40, "magnetic_order": "none"}, "notes_on_the_results": {"notes": ["Within 1.5 eV of the Fermi level the density of states, per eV and atom and averaged over about 0.1 eV, is highest (1.21) at +1.40 eV. Within 1.5 eV of the Fermi level it is lowest (0.19) at −1.30 eV."]}, "run_times": {"this_property": ["Our DFT code, r²SCAN single point with density of states, 2 runs (24 atoms, 72 k-points, 450-point k-mesh for the density of states): 3.1 to 4.6 min each on 16 vCPUs (Intel Xeon).", "Of these, the runs added for the analysis of the shells (methods run: r²SCAN) used 73 vCPU-minutes.", "Of these, the runs added for the analysis of the Fermi level (methods run: r²SCAN) used 50 vCPU-minutes.", "A calculation may also rest on runs that weren't added for it."]}}